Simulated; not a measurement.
{"formula": "KGe3TaO9", "space_group": "P-6c2", "property": "Bader charges", "method": {"name": "r²SCAN, with Bader's analysis of the density", "program": "our DFT code", "known_error": "In our tests on over 100 crystals, our DFT code's and VASP's mean charges of an element differed by 0.01 e in the median, and by about 0.3 e at most, in perchlorates, where our DFT code's match a calculation with all the electrons."}, "notes": ["A Bader charge is not an oxidation state: in a salt it's usually smaller, and in an alloy it also counts how the atoms share the space.", "Our own script averages the atoms' charges, and gives any maximum of the density on a bond between two like atoms of a non-metal or metalloid to those atoms.", "The values leave out spin–orbit coupling.", "The remaining notes are on the crystal's structure and ground state.", "In a wide-gap oxide of Ti, V, Nb, Ta, Mo or W, the gap in r²SCAN is typically 0 to 15% below the measured edge of absorption, by our tests."], "structure": {"cell": {"a": 6.99, "c": 10.215}, "sites": [["K", "2a", 0, 0, 0], ["Ge", "6k", 0.4485, 0.0429, 0.25], ["Ta", "2c", "1/3", "2/3", 0], ["O", "6k", 0.4013, 0.2676, 0.25], ["O", "12l", 0.1066, 0.429, 0.1099]], "relaxed_in": "r²SCAN", "starting_structure": "a measured one from the Crystallography Open Database"}, "values": {"mean_charges_e": {"K": 0.91, "Ge": 2.53, "Ta": 3.13, "O": -1.29}, "mean_basin_volumes_Å3": {"K": 22.1, "Ge": 7.9, "Ta": 8.9, "O": 16.9}}, "ground_state": {"method": "r²SCAN", "program": "our DFT code", "energy_above_hull_meV_per_atom": 12, "magnetic_order": "none"}, "notes_on_the_results": {"notes": ["The basins leave out 4% of the cell, where the density is under 0.001 electrons per bohr³."]}, "run_times": {"this_property": ["Our DFT code, r²SCAN single point with Bader charges (28 atoms, 108 k-points): 42 s on 4 vCPUs (AMD EPYC)."]}}